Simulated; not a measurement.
{"formula": "Sc2Co3Pt", "space_group": "P6_3/mmc", "property": "orbital make-up of the electronic states", "method": {"name": "r²SCAN, with Löwdin's projections of the states", "program": "our DFT code", "known_error": "In our tests on 61 crystals, our DFT code and VASP agreed within 0.05 eV on a centre and 1 point on a share nine times in ten, but another choice of orbitals often changes a share by 10 to 60% of itself, and typically moves a centre by 0.1 eV, or by 0.3 for an early metal's d and 0.7 for a metal's p."}, "notes": ["Our DFT code projects the states on free atoms' orbitals, made orthogonal by Löwdin's method, and our own script averages over energy, so counts and shares are approximate.", "A shell's centre is the mean energy of the middle 80% of its filled states, over all its element's atoms, and its marks are the means around their 10% and 90% points. Its count includes its share of the bonds, so a formally empty shell has one too.", "Energies are from the Fermi level, and states are counted down to −12 eV, or −17 for Sc 3d. A shell may have gaps between its marks, so its centre is a mean and needn't be a level. Weight in a distant band can pull a mark far out, and the centre too.", "Densities of states are of both spins, and are converged to about 5%, except beside narrow peaks and in dips. Those at the Fermi level are averaged over about 0.1 eV, so beside a steep edge they take in its tail.", "The rest of the states lies in shells that aren't named, such as most elements' outer s, or in no orbital, as between the atoms. Most metals' empty p shells aren't projected on, so their neighbours' counts and shares take in part of that weight.", "The d shell of Sc is wide enough to take in part of the neighbours' states, so its weight in the filled states and at the Fermi level can be too high.", "These states are calculated without spin–orbit coupling, which would split Pt 5d.", "The remaining notes are on the crystal's structure and ground state.", "r²SCAN puts the magnetic metals Cr, Fe and Co too low in energy beside many of their compounds, so one that has been made can seem unstable, most of all where that element is among its competing phases.", "r²SCAN can give a metal moments that are too large, or that the real one lacks, and can choose the wrong order."], "values": {"filled_shells": {"Sc 3d": {"electrons_per_atom": 1.9, "centre_eV": -2.39, "lower_mark_eV": -5.0, "upper_mark_eV": -0.5}, "Co 3d": {"electrons_per_atom": 7.8, "centre_eV": -2.44, "lower_mark_eV": -4.4, "upper_mark_eV": -0.8}, "Pt 5d": {"electrons_per_atom": 9.0, "centre_eV": -4.14, "lower_mark_eV": -5.2, "upper_mark_eV": -1.8}}, "states_at_the_fermi_level_per_eV_per_atom": 0.49, "mean_states_per_eV_per_atom_in_ranges_from_the_fermi_level": {"−1.5 to 0 eV": 0.93, "−0.3 to 0 eV": 0.56, "0 to 0.3 eV": 0.53, "0 to 1.5 eV": 1.01}, "shares_at_the_fermi_level_percent": {"Co 3d": 47, "Sc 3d": 26, "Pt 5d": 7, "the rest": 20}, "states_at_the_fermi_level_per_eV_per_atom_of_its_element": {"Sc 3d": 0.39, "Co 3d": 0.46, "Pt 5d": 0.21}}, "structure": {"cell": {"a": 4.816, "c": 8.771}, "sites": [["Sc", "4f", "1/3", "2/3", 0.0767], ["Co", "6h", 0.8299, 0.6598, 0.25], ["Pt", "2a", 0, 0, 0]], "relaxed_in": "r²SCAN", "starting_structure": "a calculated one from the Alexandria database"}, "ground_state": {"method": "r²SCAN", "program": "our DFT code", "energy_above_hull_meV_per_atom": 18, "magnetic_order": "ferromagnetic"}, "notes_on_the_results": {"notes": ["Within 1.5 eV of the Fermi level the density of states, per eV and atom and averaged over about 0.1 eV, is highest (1.70) at +1.40 eV. Within 1.5 eV of the Fermi level it is lowest (0.49) at +0.05 eV."]}, "run_times": {"this_property": ["Our DFT code, r²SCAN single point with density of states (12 atoms, 324 k-points, 2,048-point k-mesh for the density of states, spin-polarised): 69 s on 16 vCPUs (Intel Xeon)."]}}